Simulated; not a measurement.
{"formula": "FeRuPt6", "space_group": "C2/m", "property": "band gap", "method": {"name": "HSE06, without phonons or spin–orbit coupling", "program": "dft", "known_error": "In our tests HSE06 closed several narrow gaps, of up to 0.3 eV, and an optical one of 0.75 eV. A zero can also be false where the real crystal has a lower symmetry."}, "notes": ["The remaining notes are on the crystal's structure and ground state.", "r²SCAN puts the magnetic metals Cr, Fe and Co too low in energy beside many of their compounds, so one that has been made can seem unstable, most of all where that element is among its competing phases.", "The magnetic orders were compared without spin–orbit coupling, which is strong on Ru, and can change which is lowest.", "r²SCAN can give a metal moments that are too large, or that the real one lacks, and can choose the wrong order."], "structure": {"cell": {"a": 8.76, "b": 3.895, "c": 7.747, "beta": 116.26}, "sites": [["Fe", "2a", 0, 0, 0], ["Ru", "2c", 0, 0, 0.5], ["Pt", "4i", 0.2486, 0, 0.3734], ["Pt", "4i", 0.2467, 0, 0.8742], ["Pt", "4i", 0.4998, 0, 0.7546]], "relaxed_in": "r²SCAN", "starting_structure": "a calculated one from the Alexandria database"}, "values": {"band_gap_eV": 0.0}, "ground_state": {"method": "r²SCAN", "program": "dft", "energy_above_hull_meV_per_atom": 63, "band_gap_eV": 0.0, "band_gap_with_spin_orbit_eV": 0.0, "magnetic_order": "antiferromagnetic"}, "run_times": {"this_property": ["HSE06 single point with band energies (16 atoms, 72 k-points, bands at 15 k-points, spin-polarised): 3.0 min on 16 vCPUs (AMD EPYC).", "HSE06 single point (16 atoms, 72 k-points, spin-polarised): 98 s on 16 vCPUs (AMD EPYC).", "Together these used 74 vCPU-minutes."]}}